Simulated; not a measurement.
{"formula": "CoAlW2O8", "space_group": "P-1", "property": "effective masses", "method": {"name": "r²SCAN+U without spin–orbit coupling or phonons, as the bare bands' conductivity masses, averaged over each edge's carriers at 300 K", "program": "The DFT code and BoltzTraP2 26.3.1"}, "notes": ["A carrier's mass is the harmonic mean over directions.", "The distance to the next band is the least at one k-point, among the states within 0.1 eV of the edge.", "Spin–orbit coupling on its heavy atoms can change the masses markedly.", "The moments are held in their order, which a real crystal may have lost at 300 K. Another order, even of nearly the same energy, can halve or double a heavy mass.", "Values are capped at 50 mₑ. A heavier mass is only rough, and the interpolation's noise can make it far too light.", "These masses can depend strongly on the U, and with the same U two codes differed by a quarter in one of our tests. Real carriers in such a crystal may hop as small polarons, which are left out.", "The remaining notes are on the crystal's structure and ground state.", "The gap in r²SCAN+U may be too narrow, but a U on Mo or W can also open a gap in a crystal that is really a metal.", "The magnetic orders were compared without spin–orbit coupling, which is strong on W, and can change which is lowest.", "r²SCAN+U can choose the wrong magnetic order, or give one to a crystal that really has none."], "caution": "Some of these results are doubtful; see the notes after them.", "structure": {"cell": {"a": 4.993, "b": 5.557, "c": 9.071, "alpha": 90.46, "beta": 89.26, "gamma": 89.06}, "sites": [["Co", "2i", 0.2441, 0.1468, 0.2602], ["Al", "2i", 0.2549, 0.1577, 0.7409], ["W", "2i", 0.2446, 0.6777, 0.9969], ["W", "2i", 0.2444, 0.6625, 0.4962], ["O", "2i", 0.0641, 0.384, 0.1108], ["O", "2i", 0.0696, 0.8604, 0.1352], ["O", "2i", 0.0837, 0.3799, 0.6235], ["O", "2i", 0.1208, 0.8888, 0.6328], ["O", "2i", 0.3843, 0.8955, 0.8745], ["O", "2i", 0.4102, 0.3839, 0.3923], ["O", "2i", 0.4246, 0.3835, 0.8906], ["O", "2i", 0.425, 0.8665, 0.356]], "relaxed_in": "r²SCAN+U (U = 2.3 eV on Co and 3 eV on W)", "starting_structure": "a calculated one from the Materials Project"}, "values": {"electron_mass_mₑ": 11, "electron_masses_by_direction_mₑ": {"at 15° from the normal to the ac plane": 5.0, "at 16° from a": 19, "at 3° from the normal to the ab plane": "over 50"}, "electron_density_of_states_mass_mₑ": 8.5, "effective_density_of_conduction_states_at_300_K_per_cm3": 6.2e+20, "distance_to_the_next_conduction_band_of_its_spin_eV": 0.06, "hole_mass_mₑ": 11, "hole_masses_by_direction_mₑ": {"at 10° from b": 5.1, "at 10° from the normal to the bc plane": 12, "along c": "over 50"}, "hole_density_of_states_mass_mₑ": 8.1, "effective_density_of_valence_states_at_300_K_per_cm3": 5.7e+20, "distance_to_the_next_valence_band_of_its_spin_eV": 0.12}, "ground_state": {"method": "r²SCAN+U", "program": "dft", "energy_above_hull_meV_per_atom": 52, "magnetic_order": "antiferromagnetic"}, "notes_on_the_results": {"notes": ["Electrons: 5.03 mₑ at 15° from the normal to the ac plane, 19.3 at 16° from a and 92 at 3° from the normal to the ab plane, with a harmonic mean of 11.5. Their density-of-states mass, with all bands and valleys, is 8.48 mₑ. At the edge's own wavevector, the next band of its spin lies 0.15 eV higher. Among the states within 0.1 eV of the edge, that vertical distance falls to about 0.06 eV.", "Holes: 5.07 mₑ at 10° from b, 12.3 at 10° from the normal to the bc plane and 310 along c, with a harmonic mean of 10.6. Their density-of-states mass, with all bands and valleys, is 8.06 mₑ. At the edge's own wavevector, the next band of its spin lies 0.20 eV lower. Among the states within 0.1 eV of the edge, that vertical distance falls to about 0.12 eV.", "The magnetic cell is twice as large as the crystal's primitive cell. That folds the bands, so the next band can be the same one, brought from another wavevector.", "The remaining notes are on the crystal's structure and ground state.", "A U works against bonds between atoms of Mo or W, and favours moments in their place. In this crystal, atoms of Mo or W have moments, and their polyhedra share edges or faces. Not all such neighbours really bond. But if these do, their moments, their couplings and the gap may be false, and a form with shorter bonds may be more stable. An oxide may also seem much more stable than it is: of 36 with such moments, the U lowered the energy above the hull in 28, and by over 100 meV per atom in 11."], "on_the_method": {"known_error": "We have no test on magnets or on bands as narrow as its electrons' and holes', whose masses depend strongly on the functional and the U, and whose real carriers often hop as small polarons."}}, "run_times": {"this_property": ["r²SCAN+U single point with band energies, 5 runs (48 atoms, 80 k-points, spin-polarised): from 66 s (bands at 39 k-points) to 3.7 min (bands at 320 k-points) on 16 vCPUs (AMD EPYC), summing to 13 min.", "BoltzTraP2, band interpolation and Boltzmann transport (48 atoms, 16 bands, 353 irreducible k-points): 7 s on 4 vCPUs (Intel Xeon).", "Together these used 3.4 vCPU-hours."]}}